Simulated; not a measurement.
{"material": "amorphous SiO₂/largely crystalline HfO₂ with an oxide layer of 75% Pm and 25% Mg", "family": "dipole layers between amorphous silica and largely crystalline hafnia", "design": {"dopant": "Pm", "codopant": "Mg", "share": 25}, "added_cations_1e14_per_cm2": {"Mg": 1.81, "Pm": 5.44}, "method": "Learned potentials made this structure. NEP89 quenched the two films, and PET-MAD relaxed them, and then, with every mass set to 25 u, melted the middle of the stack at 5000 K, held it at 3200 K for 4.5 ps, cooled it to 1400 K in 9 ps and then to 100 K, and relaxed it. r²SCAN in our DFT code at 500 eV (PAW, Γ point, dipole correction) then relaxed it for up to 12 steps, towards 0.12 eV/Å. Atoms tagged 0 stayed where the potentials put them, and those tagged 2 moved as one body. The undoped stacks' and crystalline oxides' values were calculated beforehand in our DFT code, with the same PAW files. A threshold shift is the vacuum step of a blank, which is the same stack with a layer of HfO₂, less this stack's. The learned potential is poor for open 4f shells, so it melted La in place of Pm, and only the DFT relaxation tells the two apart. There Pm is trivalent, with its 4f electrons held in the core, so their levels are left out of the gap.", "check_against_measurements": "This method missed its check: for six elements, differences between mean shifts were 0.32 V off, where 0.25 was allowed and predicting no change gives 0.44. That supports a large change's direction, and not its size. The other quantities are unchecked. No measured shift was compared for Pm.", "limits": "There is no silicon channel, gate metal or fixed charge, and the layer was put at the interface by hand. The potentials have no explicit long-range electrostatics. PET-MAD's energies favour large dipoles more than r²SCAN's do, so it probably exaggerates differences between layers. The slab's free faces can set its gap. The melt's height is fixed by an assumed volume for each oxide, which the added thickness mostly repeats.", "note": "This is one small glass. Its step scatters from glass to glass by 0.6 to 1.2 V, depending on the layer, so only the mean of many is a prediction. A state's shares are as our DFT code divides it among the atoms, and another division would give other shares.", "caution": "Some of these results are doubtful; see the notes after them.", "zero_of_the_shifts": "The blank only adds HfO₂ to HfO₂, which should shift nothing, yet its vacuum step lies 0.26 ± 0.05 V from that of the stack with no layer, for an unknown cause. So the zero of these shifts is unsure by about that much, and those from the blank were mostly more negative than the measured ones.", "threshold_shift_of_all_cells_V": {"mean": -0.619, "standard_error": 0.078, "cells": 128, "mean_from_the_stack_with_no_layer": -0.355}, "r2SCAN": {"vacuum_step_hafnia_less_silica_eV": 0.074, "slab_gap_eV": 3.808, "highest_filled_state_shares": {"O": 0.94, "Si": 0.0, "Hf": 0.05, "Pm": 0.01, "Mg": 0.0}, "lowest_empty_state_shares": {"O": 0.68, "Si": 0.29, "Hf": 0.0, "Pm": 0.02, "Mg": 0.01}, "threshold_shift_V": -1.05, "largest_force_left_eV_per_angstrom": 0.284, "dopants": {"Mg": {"effective_coordination_number": 4.59, "oxygen_bond_angstrom": 2.093, "share_of_its_oxygens_on_Si": 0.3, "share_of_its_oxygens_on_Hf": 0.8}, "Pm": {"effective_coordination_number": 5.39, "oxygen_bond_angstrom": 2.349, "share_of_its_oxygens_on_Si": 0.39, "share_of_its_oxygens_on_Hf": 0.65}}, "Si_O_Si_bridges": 43, "oxygens_on_one_Si": 10, "O_O_bonds": 0}, "structure_from_the_learned_potentials": {"cell_angstrom": [10.5, 10.5, 29.0], "elements": "O O O O O O Si O Si Si Si O O O O O Si Si Si O O O O O O Si Si Si O O O Si O O O O Si O O O O Si O O O O Si Si O O Si Si O O Si O O O O O Si Si Si Si O O O Si O O O Si O O Hf O O Hf O Hf O O O Hf O Hf O O O O Hf O Hf Hf Hf Hf O O O O O O Hf O O O Hf O Hf O O O O Hf O O Hf Hf O O O Hf O O Hf O Hf O O O Hf Hf O O O Hf Hf O O O O Hf O O O O Pm O O Mg O Pm Mg O Pm O O Pm Pm Pm O O O", "tags": "1011100110110100010100100110001000010111100100001000111100111110010101012111221222212211122121112112112221111211222212122112211221112212211122211111111111111111111", "positions_angstrom": [[7.98, 2.742, 9.651], [5.072, 6.774, 6.473], [5.302, 6.812, 10.1], [7.508, 4.184, 11.518], [2.314, 8.702, 11.601], [7.881, 7.636, 6.136], [1.552, 8.604, 6.478], [7.472, 8.119, 10.816], [4.278, 5.605, 9.777], [4.148, 9.952, 6.311], [9.55, 0.311, 13.275], [3.109, 6.098, 10.774], [2.979, 3.093, 6.38], [5.79, 2.122, 11.496], [3.766, 5.393, 8.203], [9.77, 1.144, 8.568], [4.413, 2.364, 6.612], [7.331, 9.722, 11.148], [8.202, 1.289, 8.971], [5.008, 4.258, 10.305], [1.189, 4.68, 7.962], [5.832, 3.13, 6.304], [4.036, 0.923, 13.024], [2.469, 7.542, 7.343], [9.342, 5.638, 5.415], [2.856, 7.162, 11.984], [4.804, 0.825, 11.622], [9.357, 4.074, 5.861], [6.7, 7.83, 8.327], [0.802, 9.751, 7.342], [0.676, 6.61, 10.096], [0.252, 5.694, 8.823], [4.373, 0.968, 5.763], [9.897, 6.681, 7.823], [2.63, 5.498, 5.88], [7.557, 5.668, 9.488], [3.447, 0.871, 8.765], [9.326, 1.847, 13.612], [0.603, 9.864, 9.944], [5.405, 4.321, 12.985], [10.289, 8.202, 11.953], [7.42, 2.819, 6.584], [1.883, 1.278, 8.582], [1.858, 3.22, 15.711], [0.444, 3.66, 5.774], [4.423, 2.023, 8.2], [1.805, 4.212, 6.505], [0.62, 0.262, 8.581], [8.366, 10.222, 12.269], [3.784, 10.035, 7.903], [9.432, 7.019, 6.282], [6.34, 7.835, 6.75], [5.806, 10.019, 11.608], [9.825, 4.583, 9.66], [6.833, 7.092, 9.724], [1.521, 6.453, 12.645], [8.34, 2.939, 5.175], [7.462, 1.465, 7.517], [3.328, 1.056, 15.791], [3.801, 0.694, 10.338], [5.895, 3.733, 11.581], [0.198, 6.625, 11.67], [2.132, 1.88, 16.547], [3.541, 6.37, 6.928], [8.438, 3.956, 7.26], [7.63, 0.044, 9.776], [2.795, 9.296, 5.606], [8.279, 4.302, 10.017], [5.598, 9.187, 6.186], [0.524, 0.079, 12.508], [0.24, 7.899, 5.739], [0.834, 9.387, 11.457], [7.749, 2.988, 21.806], [8.522, 2.703, 17.908], [0.455, 6.793, 19.493], [7.189, 7.635, 17.664], [7.748, 9.989, 21.807], [3.91, 1.234, 22.304], [2.975, 2.175, 17.928], [1.245, 6.484, 23.399], [7.792, 1.236, 23.764], [10.277, 6.486, 22.005], [10.276, 2.985, 22.007], [7.656, 3.328, 19.687], [2.54, 4.734, 23.775], [1.245, 2.984, 23.399], [3.786, 8.397, 20.14], [9.195, 10.187, 18.025], [8.699, 1.273, 20.12], [7.792, 4.736, 23.762], [6.5, 2.983, 23.393], [4.646, 6.524, 17.98], [9.162, 4.735, 22.291], [2.276, 2.775, 19.758], [5.031, 4.684, 18.586], [7.91, 9.773, 19.642], [0.099, 1.234, 23.819], [9.574, 8.046, 16.389], [6.35, 10.209, 18.384], [5.353, 1.233, 23.825], [5.944, 2.53, 18.986], [3.816, 9.952, 18.045], [1.246, 9.983, 23.399], [0.098, 4.735, 23.821], [2.499, 6.487, 21.818], [3.708, 5.306, 15.077], [8.377, 6.225, 16.519], [8.992, 4.833, 20.237], [4.979, 1.279, 17.714], [10.275, 9.984, 22.008], [1.744, 8.451, 15.726], [3.592, 4.329, 19.931], [5.023, 9.984, 22.012], [6.499, 6.483, 23.392], [2.54, 1.237, 23.776], [5.352, 8.233, 23.824], [5.124, 8.352, 18.578], [9.162, 1.234, 22.292], [0.636, 3.26, 18.8], [2.497, 2.988, 21.816], [7.75, 6.488, 21.806], [7.676, 6.455, 19.579], [7.718, 7.338, 14.848], [2.54, 8.236, 23.773], [3.912, 8.234, 22.302], [9.119, 8.138, 20.161], [0.431, 9.264, 16.956], [5.352, 4.734, 23.824], [7.792, 8.235, 23.761], [9.482, 6.351, 18.315], [2.594, 10.007, 19.701], [10.066, 1.597, 18.523], [0.098, 8.233, 23.821], [5.023, 2.984, 22.012], [0.829, 0.911, 16.875], [6.499, 9.983, 23.394], [9.163, 8.234, 22.291], [1.101, 8.656, 18.789], [3.679, 1.189, 20.191], [6.526, 8.18, 20.026], [5.024, 6.483, 22.01], [3.91, 4.734, 22.303], [2.497, 9.99, 21.817], [6.242, 1.33, 16.181], [1.701, 5.953, 18.388], [10.024, 5.741, 15.236], [5.569, 6.45, 14.434], [9.536, 5.736, 12.233], [1.09, 0.905, 19.758], [7.03, 3.234, 16.703], [7.247, 5.004, 17.97], [4.21, 3.091, 14.672], [9.615, 7.768, 14.371], [6.325, 4.934, 20.163], [9.038, 4.114, 13.758], [5.274, 8.703, 15.462], [9.511, 9.811, 14.557], [1.772, 5.736, 16.144], [7.4, 9.55, 16.07], [3.478, 9.534, 14.456], [7.473, 4.631, 15.354], [4.023, 7.481, 13.013], [4.994, 3.514, 16.882]]}, "structure_after_r2SCAN": {"cell_angstrom": [10.5, 10.5, 29.0], "elements": "O O O O O O Si O Si Si Si O O O O O Si Si Si O O O O O O Si Si Si O O O Si O O O O Si O O O O Si O O O O Si Si O O Si Si O O Si O O O O O Si Si Si Si O O O Si O O O Si O O Hf O O Hf O Hf O O O Hf O Hf O O O O Hf O Hf Hf Hf Hf O O O O O O Hf O O O Hf O Hf O O O O Hf O O Hf Hf O O O Hf O O Hf O Hf O O O Hf Hf O O O Hf Hf O O O O Hf O O O O Pm O O Mg O Pm Mg O Pm O O Pm Pm Pm O O O", "tags": "1011100110110100010100100110001000010111100100001000111100111110010101012111221222212211122121112112112221111211222212122112211221112212211122211111111111111111111", "positions_angstrom": [[8.002, 2.73, 9.643], [5.072, 6.774, 6.473], [5.304, 6.763, 10.093], [7.39, 4.199, 11.413], [2.329, 8.624, 11.696], [7.881, 7.636, 6.136], [1.552, 8.604, 6.478], [7.53, 8.047, 10.752], [4.26, 5.573, 9.783], [4.148, 9.952, 6.311], [9.503, 0.181, 13.258], [3.108, 6.045, 10.798], [2.979, 3.093, 6.38], [5.801, 2.018, 11.368], [3.766, 5.393, 8.203], [9.77, 1.144, 8.568], [4.413, 2.364, 6.612], [7.346, 9.642, 11.071], [8.202, 1.289, 8.971], [4.957, 4.18, 10.211], [1.189, 4.68, 7.962], [5.832, 3.13, 6.304], [4.022, 0.756, 12.918], [2.469, 7.542, 7.343], [9.342, 5.638, 5.415], [2.86, 7.049, 12.071], [4.828, 0.712, 11.555], [9.357, 4.074, 5.861], [6.7, 7.83, 8.327], [0.802, 9.751, 7.342], [0.702, 6.589, 10.074], [0.252, 5.694, 8.823], [4.373, 0.968, 5.763], [9.897, 6.681, 7.823], [2.63, 5.498, 5.88], [7.515, 5.627, 9.345], [3.447, 0.871, 8.765], [9.226, 1.698, 13.59], [0.686, 9.877, 9.957], [5.224, 4.116, 12.899], [10.278, 8.179, 11.862], [7.42, 2.819, 6.584], [1.883, 1.278, 8.582], [1.527, 2.994, 15.289], [0.444, 3.66, 5.774], [4.423, 2.023, 8.2], [1.805, 4.212, 6.505], [0.62, 0.262, 8.581], [8.363, 10.111, 12.204], [3.784, 10.035, 7.903], [9.432, 7.019, 6.282], [6.34, 7.835, 6.75], [5.816, 9.907, 11.5], [9.794, 4.602, 9.674], [6.822, 7.044, 9.695], [1.46, 6.36, 12.613], [8.34, 2.939, 5.175], [7.462, 1.465, 7.517], [3.034, 0.854, 15.379], [3.782, 0.629, 10.309], [5.798, 3.639, 11.508], [0.174, 6.597, 11.63], [1.811, 1.661, 16.125], [3.541, 6.37, 6.928], [8.438, 3.956, 7.26], [7.652, 0.01, 9.729], [2.795, 9.296, 5.606], [8.227, 4.305, 9.948], [5.598, 9.187, 6.186], [0.508, 0.012, 12.54], [0.24, 7.899, 5.739], [0.871, 9.348, 11.471], [7.388, 2.538, 21.268], [8.15, 2.282, 17.406], [0.263, 6.511, 18.962], [7.101, 7.352, 17.256], [7.387, 9.54, 21.268], [3.549, 0.785, 21.765], [2.746, 1.986, 17.444], [0.884, 6.034, 22.86], [7.431, 0.787, 23.225], [9.916, 6.036, 21.466], [9.915, 2.536, 21.468], [7.283, 2.898, 19.172], [2.178, 4.284, 23.236], [0.884, 2.534, 22.86], [3.418, 7.967, 19.53], [8.85, 9.776, 17.433], [8.344, 0.818, 19.586], [7.431, 4.286, 23.223], [6.138, 2.533, 22.854], [4.463, 6.1, 17.246], [8.801, 4.285, 21.752], [1.915, 2.365, 19.257], [4.664, 4.264, 18.074], [7.575, 9.296, 19.113], [-0.262, 0.784, 23.281], [9.563, 7.471, 15.807], [6.004, 9.838, 17.915], [4.992, 0.783, 23.286], [5.532, 2.241, 18.332], [3.436, 9.618, 17.489], [0.884, 9.533, 22.861], [-0.263, 4.285, 23.282], [2.138, 6.038, 21.279], [3.167, 5.067, 14.505], [8.194, 5.84, 16.106], [8.589, 4.336, 19.715], [4.635, 0.835, 17.179], [9.914, 9.534, 21.469], [1.65, 8.302, 15.2], [3.235, 3.953, 19.441], [4.662, 9.534, 21.473], [6.138, 6.033, 22.854], [2.179, 0.788, 23.237], [4.991, 7.783, 23.286], [4.8, 7.982, 17.931], [8.801, 0.785, 21.753], [0.295, 2.855, 18.258], [2.136, 2.539, 21.277], [7.389, 6.038, 21.267], [7.375, 6.036, 19.08], [7.364, 7.07, 14.516], [2.179, 7.786, 23.234], [3.551, 7.784, 21.763], [8.803, 7.72, 19.646], [0.149, 8.98, 16.269], [4.991, 4.284, 23.285], [7.43, 7.786, 23.222], [9.267, 5.91, 17.891], [2.244, 9.592, 19.158], [9.716, 1.195, 18.011], [-0.263, 7.783, 23.282], [4.662, 2.534, 21.473], [0.552, 0.642, 16.395], [6.138, 9.533, 22.855], [8.802, 7.784, 21.752], [0.759, 8.354, 18.184], [3.338, 0.77, 19.651], [6.151, 7.741, 19.47], [4.663, 6.033, 21.471], [3.549, 4.284, 21.764], [2.136, 9.54, 21.278], [5.928, 0.841, 15.692], [1.502, 5.676, 17.854], [9.753, 5.159, 14.903], [5.161, 6.014, 14.819], [9.43, 5.853, 12.248], [0.75, 0.524, 19.244], [6.708, 2.841, 16.161], [6.955, 4.687, 17.46], [3.716, 2.894, 14.23], [9.15, 7.403, 13.778], [5.951, 4.519, 19.61], [8.76, 3.874, 13.455], [4.985, 8.297, 15.688], [9.377, 9.603, 14.475], [1.355, 5.451, 15.639], [7.182, 9.17, 15.772], [3.477, 9.317, 14.358], [7.219, 4.327, 14.931], [4.039, 7.329, 13.094], [4.761, 3.374, 16.16]]}, "notes_on_the_results": {"known_limit": "Where our DFT code holds a lanthanide's 4f shell in the core, it uses pslibrary's PAW files with an added f projector. That projector was set by agreement with VASP, so a repeat in VASP isn't wholly independent. "}, "run_times": ["melt and quench of 2 cells with the learned potential PET-MAD, 64 runs (163 atoms): 2,687 to 6,973 s each on 4 vCPUs (AMD EPYC, Intel Xeon).", "r²SCAN relaxation in our DFT code, 128 runs (163 atoms): 160 to 1,145 s each on 16 vCPUs (AMD EPYC, Intel Xeon).", "HSE06 single point in our DFT code, 4 runs (163 atoms): 549 to 961 s each on 16 vCPUs (AMD EPYC, Intel Xeon)."]}